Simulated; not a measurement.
{"material": "amorphous Si₀.₈Sc₀.₂O₁.₆₃N₀.₁₈ on monolayer WS₂", "family": "amorphous insulators on monolayer channels", "design": {"channel": "WS2", "host": "Si", "guest": "Sc", "share": 0.2, "nitrogen": 0.1}, "what": "one periodic stack of amorphous Si₀.₈Sc₀.₂O₁.₆₃N₀.₁₈ and monolayer WS₂, with two interfaces", "formula": "Sc9W12H8N9O76S24Si36", "method": "A stack is periodic, with one perfect trigonal prismatic sheet of 12 formula units between the two faces of a film of the insulator. The film was melted and quenched alone by the learned potential PET-MAD, with every mass set to 25 u, and four hydrogens on each face, which extra anions balance (two H₂O in an oxide). Restraints kept it within 21 Å, the anions apart, and each hydrogen on an anion near its face. That potential, with D3's dispersion, laid the sheet on the film and set the stack's height. Then r²SCAN+rVV10 relaxed its atoms for up to about eight steps at Γ, and r²SCAN at one other k-point lined up the sheet and the film's middle by the potentials at their atoms. The insulator's edges are medians over 6 cells of the glass alone, which PET-MAD quenched and r²SCAN relaxed. They are from PBE0 with 1/ε∞ of exact exchange, in one snapshot of PET-MAD's zero-point and 300 K vibrations. The sheet is cut from the 2H crystal, as r²SCAN+rVV10 relaxes that. Its edges are the free sheet's in HSE06, each moved as spin–orbit coupling moves r²SCAN's. The code is our DFT code, but for the crystal, the spin–orbit shifts and the glass's ε∞, which are VASP's.", "check_against_measurements": {"summary": "This method failed its check, against 20 barriers for holes by photoemission on MoS₂ and WS₂ of one or more layers. A change of insulator was 1.31 eV off (root mean square), where 0.5 was allowed and predicting no change gives 1.28. The values were 1.0 eV off, and the worst, one each of TiO₂ and ZnO, 2.5 eV. Three changes of channel on silica were 0.95 eV off, against 0.57. Six conduction edges by internal photoemission were from 0.4 eV too low to 1.4 eV too high. These figures are from before hydrogen was tethered to the anions in the melt. The channel's gap, which the barrier for electrons subtracts, is unchecked, as are the density, the permittivity and the bonds.", "properties": {}}, "caveats": ["The barriers rest on the dipoles of the film's faces, which the potential and the assumed amount of hydrogen set, and the standard errors leave that out. The potential feels no long-range field, and nothing keeps a film unpolarised. So a stack's barriers are for the film's middle, between faces whose own can differ by 2 eV. An insulator that is grown on a sheet may meet it quite differently, and its screening of the sheet's gap isn't included.", "A stack has a gap if r²SCAN gives it over 0.3 eV at its one k-point. The others are averaged in, and the mean is unsound if they are the majority.", "By our own rule, a cell is partly crystallised if its cations' strongest Bragg peak is over half a perfect crystal's. Glassy ones have 0.15 to 0.4 of it, and some lie between.", "The hybrid's gaps of these glasses can miss those of real films by about 2 eV either way. Silica's is 9.9 eV against a measured 8.9 (Afanas'ev and Stesmans, 2000).", "The quick quench leaves defects in some films, such as molecules of water, or silicon with under four anions."], "against_photoemission": "This very pair wasn't compared. In the check's SiO₂ on monolayer WS₂, the barrier for holes is 0.97 eV above one group's measured value. In the check's SiO₂ on multilayer WS₂, the insulator's conduction edge over the channel's valence edge is 0.59 eV above one group's measured value, and the barrier for holes is 0.85 eV above one group's measured value. Nitrogen moves the valence edge, and this design may miss by another amount.", "this_stack": {"electron_barrier_ev": 2.233, "hole_barrier_ev": 3.1, "r2scan_gap_at_one_k_point_ev": 2.475}, "mean_of_all_stacks": {"electron_barrier_ev": 2.322, "hole_barrier_ev": 3.002, "percent_with_a_gap": 93.75}, "partly_crystallised": false, "strongest_bragg_peak_of_the_cations": 0.242, "closest_pair_across_without_hydrogen": {"atoms": "S–O", "angstrom": 2.84}, "hydrogens_on_no_anion": 0, "oxygens_with_two_or_more_hydrogens": 0, "silicons_with_under_four_anions": 0, "quench_ps": 14.1, "structure_from_learned_potential": {"lattice_angstrom": [[10.97, 0.0, 0.0], [-5.485, 9.5, 0.0], [0.0, 0.0, 27.49]], "sites_fractional": [["W", 0.1842, 0.6812, 0.0506], ["S", 0.851, 0.348, 0.9934], ["S", 0.8503, 0.3479, 0.1068], ["W", 0.3523, 0.0147, 0.052], ["S", 0.018, 0.6826, 0.9937], ["S", 0.0173, 0.6815, 0.1071], ["W", 0.1848, 0.1816, 0.0513], ["S", 0.8526, 0.8489, 0.994], ["S", 0.8503, 0.8481, 0.1071], ["W", 0.3498, 0.5138, 0.0501], ["S", 0.0191, 0.1812, 0.9941], ["S", 0.0173, 0.1815, 0.1078], ["W", 0.5173, 0.8496, 0.0498], ["S", 0.1839, 0.5145, 0.9935], ["S", 0.1845, 0.5146, 0.1072], ["W", 0.5175, 0.3484, 0.0508], ["S", 0.1879, 0.0154, 0.996], ["S", 0.1842, 0.0151, 0.1085], ["W", 0.6851, 0.6815, 0.0501], ["S", 0.3502, 0.3468, 0.9939], ["S", 0.3513, 0.3497, 0.1076], ["W", 0.8515, 0.0153, 0.0505], ["S", 0.5175, 0.6814, 0.9933], ["S", 0.5178, 0.6834, 0.1054], ["W", 0.684, 0.1815, 0.0503], ["S", 0.3502, 0.8491, 0.9939], ["S", 0.3516, 0.8467, 0.1077], ["W", 0.8507, 0.5147, 0.0503], ["S", 0.5164, 0.1811, 0.9942], ["S", 0.5193, 0.1834, 0.1079], ["W", 0.0186, 0.8485, 0.0511], ["S", 0.6836, 0.5143, 0.9936], ["S", 0.6844, 0.516, 0.1071], ["W", 0.0175, 0.3479, 0.0505], ["S", 0.6853, 0.0155, 0.9933], ["S", 0.6841, 0.0147, 0.1068], ["O", 0.7077, 0.8853, 0.5199], ["Sc", 0.9363, 0.3283, 0.6623], ["Si", 0.9623, 0.5438, 0.2731], ["O", 0.3263, 0.2436, 0.6807], ["Si", 0.5269, 0.6786, 0.4298], ["Si", 0.7982, 0.7152, 0.4246], ["Si", 0.5827, 0.1416, 0.583], ["Si", 0.492, 0.8407, 0.8259], ["Sc", 0.0958, 0.161, 0.5001], ["Si", 0.176, 0.079, 0.8601], ["O", 0.677, 0.6816, 0.733], ["O", 0.8572, 0.8812, 0.4384], ["O", 0.116, 0.1716, 0.4314], ["O", 0.484, 0.562, 0.2054], ["O", 0.0705, 0.0815, 0.7206], ["O", 0.6437, 0.1598, 0.2913], ["O", 0.5258, 0.065, 0.6358], ["O", 0.9589, 0.4707, 0.4125], ["Si", 0.3103, 0.5253, 0.5135], ["O", 0.9423, 0.3947, 0.5988], ["O", 0.8558, 0.003, 0.6554], ["O", 0.6038, 0.0075, 0.8151], ["O", 0.5866, 0.7914, 0.6353], ["O", 0.8853, 0.8842, 0.299], ["Sc", 0.3285, 0.3837, 0.8098], ["O", 0.4435, 0.6871, 0.2824], ["N", 0.0532, 0.501, 0.7135], ["N", 0.9717, 0.1718, 0.2831], ["O", 0.8862, 0.6581, 0.4529], ["O", 0.9324, 0.4078, 0.3063], ["O", 0.2817, 0.0659, 0.4077], ["O", 0.4143, 0.436, 0.2879], ["O", 0.3099, 0.5906, 0.6639], ["O", 0.1271, 0.3223, 0.6798], ["Sc", 0.3004, 0.9039, 0.3928], ["Sc", 0.128, 0.5612, 0.3602], ["Si", 0.6636, 0.0749, 0.3382], ["O", 0.8003, 0.6949, 0.3668], ["O", 0.4801, 0.8007, 0.8832], ["O", 0.0142, 0.6991, 0.6629], ["O", 0.1276, 0.6479, 0.292], ["N", 0.0564, 0.9868, 0.8109], ["Si", 0.9555, 0.9966, 0.6141], ["O", 0.5672, 0.4172, 0.7079], ["Si", 0.2137, 0.159, 0.3921], ["Si", 0.0078, 0.622, 0.44], ["O", 0.0995, 0.3714, 0.3578], ["O", 0.636, 0.0183, 0.7204], ["O", 0.9367, 0.073, 0.565], ["O", 0.8323, 0.0086, 0.7673], ["Si", 0.7065, 0.5638, 0.7047], ["O", 0.5893, 0.3604, 0.3387], ["O", 0.5334, 0.0868, 0.3679], ["Si", 0.0027, 0.6287, 0.7173], ["O", 0.1116, 0.7289, 0.3985], ["Si", 0.0083, 0.0799, 0.7746], ["O", 0.122, 0.0266, 0.2558], ["O", 0.489, 0.1498, 0.7207], ["Si", 0.2926, 0.9881, 0.5255], ["O", 0.6052, 0.853, 0.435], ["Si", 0.006, 0.0466, 0.2897], ["N", 0.9335, 0.4982, 0.2145], ["O", 0.5052, 0.6527, 0.3716], ["O", 0.4009, 0.5093, 0.5559], ["Sc", 0.4192, 0.6542, 0.6044], ["N", 0.0706, 0.7396, 0.7667], ["O", 0.6673, 0.3114, 0.5869], ["O", 0.5386, 0.5279, 0.8156], ["Si", 0.4382, 0.2654, 0.723], ["O", 0.2427, 0.2465, 0.8627], ["O", 0.3358, 0.3142, 0.3734], ["O", 0.6969, 0.0947, 0.567], ["O", 0.3385, 0.7468, 0.3625], ["O", 0.6384, 0.6306, 0.4455], ["Si", 0.1578, 0.7146, 0.8174], ["O", 0.384, 0.5896, 0.4607], ["Si", 0.9001, 0.69, 0.6223], ["O", 0.0727, 0.2385, 0.7934], ["Si", 0.8296, 0.4185, 0.5677], ["O", 0.8893, 0.6355, 0.2875], ["Si", 0.5047, 0.5882, 0.263], ["O", 0.2082, 0.8408, 0.5584], ["Si", 0.2255, 0.0333, 0.2995], ["O", 0.8715, 0.5824, 0.578], ["O", 0.3033, 0.8861, 0.4795], ["O", 0.0737, 0.0083, 0.9077], ["O", 0.8189, 0.1719, 0.3598], ["O", 0.61, 0.9109, 0.3321], ["O", 0.2081, 0.0692, 0.5167], ["O", 0.3318, 0.7974, 0.8099], ["O", 0.2589, 0.4818, 0.7581], ["O", 0.747, 0.263, 0.6803], ["O", 0.2332, 0.901, 0.3184], ["O", 0.0742, 0.7755, 0.853], ["O", 0.8174, 0.7337, 0.8114], ["O", 0.8304, 0.3733, 0.5124], ["Sc", 0.6898, 0.8644, 0.6912], ["Si", 0.7926, 0.0502, 0.5371], ["Si", 0.5978, 0.1271, 0.6883], ["O", 0.1168, 0.1105, 0.6269], ["Si", 0.9613, 0.2746, 0.3246], ["Si", 0.8121, 0.7172, 0.3087], ["Si", 0.2069, 0.4923, 0.7046], ["O", 0.75, 0.632, 0.6512], ["O", 0.3685, 0.2564, 0.7741], ["N", 0.0881, 0.6032, 0.4887], ["Si", 0.6516, 0.6752, 0.7944], ["N", 0.8603, 0.1167, 0.48], ["Si", 0.4732, 0.7536, 0.3365], ["N", 0.3873, 0.1751, 0.2993], ["Si", 0.9923, 0.8082, 0.8082], ["Sc", 0.0243, 0.3885, 0.7859], ["O", 0.82, 0.2425, 0.7794], ["Si", 0.4298, 0.3359, 0.3257], ["Si", 0.7275, 0.0775, 0.7744], ["O", 0.4508, 0.0871, 0.5464], ["O", 0.3026, 0.0405, 0.8598], ["O", 0.5773, 0.7744, 0.7963], ["O", 0.1265, 0.0741, 0.3399], ["Si", 0.54, 0.1966, 0.3229], ["N", 0.1001, 0.5459, 0.8355], ["Si", 0.1626, 0.1902, 0.6784], ["O", 0.8321, 0.5491, 0.7285], ["O", 0.6643, 0.6516, 0.2807], ["O", 0.9388, 0.845, 0.6026], ["Si", 0.2173, 0.7381, 0.5162], ["Sc", 0.971, 0.3681, 0.4732], ["O", 0.1595, 0.3796, 0.5044], ["O", 0.3098, 0.669, 0.5395], ["Si", 0.7595, 0.9387, 0.4625], ["H", 0.168, 0.7535, 0.2976], ["H", 0.5084, 0.639, 0.1833], ["H", 0.9337, 0.5625, 0.1884], ["H", 0.9498, 0.422, 0.2011], ["H", 0.0394, 0.9089, 0.9102], ["H", 0.0576, 0.5292, 0.8694], ["H", 0.383, 0.1071, 0.8413], ["H", 0.5632, 0.815, 0.8999]]}, "structure_after_r2scan": {"lattice_angstrom": [[10.97, 0.0, 0.0], [-5.485, 9.5, 0.0], [0.0, 0.0, 27.49]], "sites_fractional": [["W", 0.2693, 0.7175, 0.05], ["S", 0.9361, 0.3844, 0.9928], ["S", 0.9367, 0.3839, 0.1066], ["W", 0.4367, 0.0513, 0.0511], ["S", 0.1029, 0.7184, 0.993], ["S", 0.1029, 0.7174, 0.1072], ["W", 0.2695, 0.2175, 0.0503], ["S", 0.9349, 0.8832, 0.9938], ["S", 0.9362, 0.8847, 0.1076], ["W", 0.4352, 0.5503, 0.05], ["S", 0.1029, 0.2166, 0.9928], ["S", 0.1027, 0.2178, 0.1072], ["W", 0.6026, 0.8851, 0.0501], ["S", 0.2694, 0.551, 0.9926], ["S", 0.2687, 0.5504, 0.107], ["W", 0.6024, 0.3841, 0.0502], ["S", 0.2719, 0.0514, 0.9941], ["S", 0.2693, 0.0513, 0.1079], ["W", 0.7696, 0.7176, 0.0505], ["S", 0.4358, 0.3838, 0.993], ["S", 0.4357, 0.3842, 0.1072], ["W", 0.936, 0.0509, 0.0502], ["S", 0.6029, 0.7179, 0.9932], ["S", 0.6024, 0.7182, 0.1067], ["W", 0.7693, 0.2176, 0.05], ["S", 0.436, 0.8855, 0.9933], ["S", 0.4357, 0.8833, 0.1076], ["W", 0.9362, 0.5512, 0.05], ["S", 0.6019, 0.2172, 0.9932], ["S", 0.604, 0.2186, 0.1077], ["W", 0.1031, 0.8848, 0.0504], ["S", 0.7691, 0.5511, 0.9931], ["S", 0.7694, 0.5508, 0.1072], ["W", 0.1031, 0.3839, 0.0497], ["S", 0.7694, 0.051, 0.9929], ["S", 0.7695, 0.0514, 0.1072], ["O", 0.6827, 0.8755, 0.5208], ["Sc", 0.9162, 0.3076, 0.6606], ["Si", 0.9315, 0.5352, 0.2753], ["O", 0.3074, 0.2244, 0.6783], ["Si", 0.4991, 0.6722, 0.4307], ["Si", 0.7696, 0.7066, 0.4265], ["Si", 0.5594, 0.1328, 0.5847], ["Si", 0.4762, 0.8272, 0.8227], ["Sc", 0.072, 0.1539, 0.502], ["Si", 0.1791, 0.068, 0.8562], ["O", 0.6656, 0.6716, 0.7313], ["O", 0.8286, 0.8739, 0.4378], ["O", 0.0917, 0.1667, 0.4333], ["O", 0.4644, 0.5659, 0.2056], ["O", 0.054, 0.0691, 0.7213], ["O", 0.6174, 0.155, 0.2926], ["O", 0.504, 0.0573, 0.6378], ["O", 0.9233, 0.4657, 0.4135], ["Si", 0.2838, 0.5178, 0.5137], ["O", 0.9203, 0.38, 0.5982], ["O", 0.8349, 0.9977, 0.6568], ["O", 0.5902, 0.9954, 0.816], ["O", 0.5679, 0.7801, 0.638], ["O", 0.8564, 0.8772, 0.3044], ["Sc", 0.3091, 0.3745, 0.8103], ["O", 0.4156, 0.6819, 0.2834], ["N", 0.0334, 0.4869, 0.7111], ["N", 0.9412, 0.1652, 0.2891], ["O", 0.8606, 0.6558, 0.4565], ["O", 0.909, 0.4046, 0.3107], ["O", 0.2573, 0.0617, 0.4089], ["O", 0.3857, 0.4309, 0.2872], ["O", 0.2886, 0.576, 0.6611], ["O", 0.1101, 0.3087, 0.68], ["Sc", 0.2716, 0.8975, 0.3932], ["Sc", 0.0955, 0.555, 0.3617], ["Si", 0.6332, 0.069, 0.34], ["O", 0.7709, 0.6791, 0.3692], ["O", 0.4591, 0.7746, 0.8784], ["O", 0.9938, 0.6895, 0.6618], ["O", 0.0985, 0.6404, 0.2924], ["N", 0.0405, 0.9756, 0.812], ["Si", 0.9308, 0.986, 0.615], ["O", 0.545, 0.4074, 0.7064], ["Si", 0.1894, 0.1548, 0.3937], ["Si", 0.9789, 0.6165, 0.4417], ["O", 0.0637, 0.3626, 0.3659], ["O", 0.6191, 0.01, 0.7215], ["O", 0.9117, 0.0636, 0.5661], ["O", 0.8185, 0.0005, 0.7677], ["Si", 0.6883, 0.5501, 0.7029], ["O", 0.5603, 0.3544, 0.3383], ["O", 0.5009, 0.08, 0.3681], ["Si", 0.983, 0.6146, 0.7154], ["O", 0.0815, 0.7224, 0.3994], ["Si", 0.9943, 0.0707, 0.7757], ["O", 0.0885, 0.0201, 0.2585], ["O", 0.4756, 0.144, 0.7234], ["Si", 0.2682, 0.9794, 0.5268], ["O", 0.5764, 0.8463, 0.4367], ["Si", 0.9762, 0.0397, 0.2947], ["N", 0.8931, 0.4796, 0.2182], ["O", 0.4793, 0.6479, 0.3724], ["O", 0.3795, 0.5027, 0.5542], ["Sc", 0.4043, 0.6478, 0.6035], ["N", 0.0517, 0.7251, 0.765], ["O", 0.6465, 0.3029, 0.5872], ["O", 0.5211, 0.5205, 0.8139], ["Si", 0.4185, 0.255, 0.722], ["O", 0.2332, 0.2326, 0.8618], ["O", 0.3083, 0.3091, 0.3733], ["O", 0.6722, 0.0834, 0.5689], ["O", 0.309, 0.7393, 0.3633], ["O", 0.6096, 0.6237, 0.4473], ["Si", 0.144, 0.7026, 0.8148], ["O", 0.354, 0.5822, 0.4604], ["Si", 0.8795, 0.6787, 0.621], ["O", 0.0595, 0.23, 0.7939], ["Si", 0.8091, 0.4072, 0.5674], ["O", 0.862, 0.6306, 0.289], ["Si", 0.4788, 0.5851, 0.2634], ["O", 0.1811, 0.831, 0.5589], ["Si", 0.1958, 0.0262, 0.3005], ["O", 0.8555, 0.5729, 0.5766], ["O", 0.2796, 0.8791, 0.4804], ["O", 0.1092, 0.9904, 0.9077], ["O", 0.7849, 0.1666, 0.3643], ["O", 0.5811, 0.9055, 0.3336], ["O", 0.1846, 0.0617, 0.5178], ["O", 0.3172, 0.7829, 0.805], ["O", 0.2414, 0.4726, 0.7564], ["O", 0.7306, 0.253, 0.68], ["O", 0.2042, 0.8945, 0.3195], ["O", 0.0626, 0.7642, 0.8511], ["O", 0.8022, 0.7234, 0.8101], ["O", 0.8081, 0.3612, 0.512], ["Sc", 0.6699, 0.8541, 0.6941], ["Si", 0.7677, 0.0406, 0.5381], ["Si", 0.5811, 0.1191, 0.6897], ["O", 0.0934, 0.0969, 0.6268], ["Si", 0.93, 0.2676, 0.3305], ["Si", 0.7835, 0.7093, 0.3115], ["Si", 0.188, 0.4802, 0.703], ["O", 0.7278, 0.6138, 0.6489], ["O", 0.3446, 0.2484, 0.7718], ["N", 0.0655, 0.5959, 0.488], ["Si", 0.6372, 0.6655, 0.7923], ["N", 0.8347, 0.1072, 0.4813], ["Si", 0.4446, 0.7472, 0.3376], ["N", 0.3575, 0.1684, 0.2994], ["Si", 0.9773, 0.7971, 0.8074], ["Sc", 0.0089, 0.3788, 0.7844], ["O", 0.8046, 0.2332, 0.7794], ["Si", 0.4011, 0.3306, 0.3251], ["Si", 0.7129, 0.0681, 0.7751], ["O", 0.4261, 0.0762, 0.5486], ["O", 0.3064, 0.0359, 0.8433], ["O", 0.5636, 0.7667, 0.7902], ["O", 0.0996, 0.0676, 0.3424], ["Si", 0.5106, 0.1906, 0.3228], ["N", 0.0887, 0.5357, 0.8342], ["Si", 0.1441, 0.1759, 0.6784], ["O", 0.8124, 0.533, 0.7265], ["O", 0.6366, 0.6466, 0.2831], ["O", 0.9122, 0.8337, 0.6028], ["Si", 0.1925, 0.7299, 0.5166], ["Sc", 0.9451, 0.3572, 0.4704], ["O", 0.133, 0.3716, 0.5054], ["O", 0.2851, 0.6612, 0.5402], ["Si", 0.7325, 0.931, 0.4633], ["H", 0.1395, 0.7457, 0.2972], ["H", 0.5202, 0.643, 0.1839], ["H", 0.8639, 0.525, 0.1923], ["H", 0.897, 0.395, 0.206], ["H", 0.0846, 0.8927, 0.9072], ["H", 0.0368, 0.519, 0.8664], ["H", 0.3675, 0.0958, 0.8178], ["H", 0.5399, 0.8057, 0.8992]]}, "definitions": "The barrier for holes is the channel's valence edge less the insulator's, and that for electrons is the insulator's conduction edge less the channel's. By our own rule, the glass's valence edge passes over one filled level for every 20 anions, which in oxides usually puts it 0.2 to 0.7 eV under the highest, and with nitrogen can put it further. Its conduction edge passes over up to as many empty levels that are spread over fewer than ten atoms.", "run_times": ["r²SCAN and HSE06 on the channel in our DFT code, 2 runs (3 to 12 atoms): 22 to 28 s each on 16 vCPUs (AMD EPYC, Intel Xeon).", "melt, quench and vibrations of the glass with PET-MAD, 6 runs (115 atoms): 2,435 to 3,350 s each on 4 vCPUs (AMD EPYC).", "r²SCAN relaxation of the glass in our DFT code, 6 runs (115 atoms): 192 to 335 s each on 16 vCPUs (AMD EPYC, Intel Xeon).", "levels of the glass in our DFT code, once with HSE06 and twice with dielectric-dependent PBE0, 6 runs (115 atoms): 290 to 438 s each on 16 vCPUs (AMD EPYC, Intel Xeon).", "melt and quench of the film with PET-MAD, 16 runs (138 atoms): 1,640 to 3,839 s each on 4 vCPUs (AMD EPYC).", "relaxation of the sheet on the film with PET-MAD and D3, 16 runs (174 atoms): 450 to 1,031 s each on 4 vCPUs (AMD EPYC).", "r²SCAN+rVV10 relaxation of the stack in our DFT code, 16 runs (174 atoms): 57 to 226 s each on 16 vCPUs (AMD EPYC, Intel Xeon)."]}